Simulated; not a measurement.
{"formula": "CdTe", "space_group": "F-43m", "property": "an insulator's optical gap, which is its quasiparticle gap less the exciton's binding", "method": {"name": "G₀W₀ with the Wannier–Mott model, starting from the crystal as relaxed in r²SCAN+rVV10", "program": "dft", "as_run": ["Optical gap by G₀W₀, with the Wannier–Mott model in place of the Bethe–Salpeter equation, in the DFT code, from r²SCAN's states on its structure from r²SCAN+rVV10. Spin–orbit coupling, phonons and the ions' screening are left out."], "by_quantity": ["optical gap: G₀W₀ and the Wannier–Mott model, for the lowest exciton, which may be dark or indirect; with the binding by the Wannier–Mott model"], "in_general": "The lowest singlet exciton's binding energy is taken off G₀W₀'s gap from r²SCAN, which copper can make 1 eV too low. Spin–orbit coupling, phonons and the ions' screening are left out. The result missed 45 measured optical gaps above 3 eV by 0.4 eV on average, against HSE06's 0.8. It was 0.3 eV too high in d⁰ and f⁰ oxides under 5 eV, probably partly because our basis is incomplete, and averaged 0.3 too low above 5 eV. The DFT code calculates the quasiparticle levels and solves the equation. Our own scripts extrapolate both in k-points and basis, subtract the binding from the gap, and use the Wannier–Mott formula for an exciton that is too wide.", "caveats": ["No parameter was fitted to measurement, but r²SCAN is G₀W₀'s usual start here because it came nearest to measured gaps in tests, which may have included this crystal."]}, "notes": ["Optical gap by G₀W₀, with the Wannier–Mott model in place of the Bethe–Salpeter equation, in the DFT code, from r²SCAN's states on its structure from r²SCAN+rVV10. Spin–orbit coupling, phonons and the ions' screening are left out."], "structure": {"cell": {"a": 6.52}, "sites": [["Cd", "4a", 0, 0, 0], ["Te", "4c", 0.25, 0.25, 0.25]], "relaxed_in": "r²SCAN+rVV10", "starting_structure": "a measured one from the Crystallography Open Database"}, "values": {"optical_gap_by_G₀W₀_and_the_Wannier–Mott_model_in_eV": "1.78 (with the binding by the Wannier–Mott model)", "energy_of_the_lowest_direct_exciton_by_G₀W₀_and_the_Wannier–Mott_model_in_eV": 1.78, "excess_of_the_least_direct_gap_over_the_band_gap_by_G₀W₀_before_the_exciton_in_eV": 0, "binding_energy_of_the_exciton_that_the_optical_gap_counts_in_eV": "0.02 (by the Wannier–Mott model)", "band_gap_by_G₀W₀_before_the_exciton_in_eV": 1.8, "is_found_to_have_a_dark_or_weak_lowest_exciton_with_no_bright_line_within_0.4_eV_(counted_as_no_if_its_brightness_isn't_calculated)": false}, "notes_on_the_results": {"notes": ["Band gap by G₀W₀: 1.80 eV, direct, at Γ.", "The bands' curvature at r²SCAN's least direct gap suggests an exciton with a radius of 62 Å, too wide for the equation's k-meshes, so the equation wasn't tried. The Wannier–Mott model stands in, with r²SCAN's masses and an electronic permittivity of 7.49 by perturbation theory. It gives a binding energy of 0.02 eV. The exciton's brightness isn't calculated.", "Optical gap: 1.78 eV, with a numerical error of about 0.08 eV.", "Spin–orbit coupling narrows r²SCAN's gap by 0.26 eV, which isn't included."], "on_the_method": {"caveats": ["The bands' curvature at r²SCAN's least direct gap suggests an exciton with a radius of 62 Å, too wide for the equation's k-meshes, so the equation wasn't tried. The Wannier–Mott model stands in, with r²SCAN's masses and an electronic permittivity of 7.49 by perturbation theory. It gives a binding energy of 0.02 eV."], "uncertainty_of_the_calculation": {"optical gap": "0.08 eV"}}}, "run_times": {"this_calculation": ["G₀W₀@r²SCAN quasiparticle energies with their ground state, 5 runs (2 atoms): from 3 s (2×2×2 k-mesh, 175 bands, 100 eV screening cutoff) to 2.6 min (2×2×2 k-mesh, 1,277 bands, 400 eV screening cutoff) on 4 vCPUs (Intel Xeon), summing to 4.0 min.", "G₀W₀@r²SCAN quasiparticle energies with their ground state (2 atoms, 2×2×2 k-mesh, 2,331 bands, 600 eV screening cutoff): 3.6 min on 16 vCPUs (Intel Xeon).", "r²SCAN+rVV10 single point with band energies (2 atoms, 5×5×5 k-mesh, bands at 13 k-points): 2 s on 4 vCPUs (Intel Xeon).", "r²SCAN single point, 2 runs (2 atoms): 2 s (5×5×5 k-mesh) and 6 s (8×8×8 k-mesh) on 4 vCPUs (Intel Xeon).", "r²SCAN single point with band energies, 4 runs (2 atoms): from 2 s (5×5×5 k-mesh, bands at 2 k-points) to 5 s (8×8×8 k-mesh, bands at 53 k-points) on 4 vCPUs (Intel Xeon), summing to 12 s.", "r²SCAN DFPT permittivity and Born charges with their ground state (2 atoms, 9×9×9 k-mesh, 12×12×12 non-uniform k-mesh for the field's response in a reduced basis): 90 s on 4 vCPUs (Intel Xeon).", "r²SCAN+SOC single point with band energies (2 atoms, 5×5×5 k-mesh, with a search for the band edges over many further k-points): 10 s on 4 vCPUs (Intel Xeon).", "Together these used 82 vCPU-minutes."]}}